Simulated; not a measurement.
{"material": "amorphous SiO₂/largely crystalline HfO₂ with an oxide layer of 50% Ba and 50% Tl", "family": "dipole layers between amorphous silica and largely crystalline hafnia", "design": {"dopant": "Tl", "codopant": "Ba", "share": 50}, "added_cations_1e14_per_cm2": {"Ba": 3.63, "Tl": 3.63}, "method": "Learned potentials made this structure. NEP89 quenched the two films, and PET-MAD relaxed them, and then, with every mass set to 25 u, melted the middle of the stack at 5000 K, held it at 3200 K for 4.5 ps, cooled it to 1400 K in 9 ps and then to 100 K, and relaxed it. r²SCAN at 500 eV (PAW, Γ point, dipole correction) then relaxed it for up to 12 steps, towards 0.12 eV/Å. Atoms tagged 0 stayed where the potentials put them, and those tagged 2 moved as one body. The undoped stacks' and crystalline oxides' values were calculated beforehand in the DFT code, with the same PAW files. A threshold shift is the vacuum step of a blank, which is the same stack with a layer of HfO₂, less this stack's.", "check_against_measurements": "This method missed its check: for six elements, differences between mean shifts were 0.32 V off, where 0.25 was allowed and predicting no change gives 0.44. That supports a large change's direction, and not its size. The other quantities are unchecked. No measured shift was compared for Ba. No measured shift was compared for Tl.", "limits": "There is no silicon channel, gate metal or fixed charge, and the layer was put at the interface by hand. The potentials have no explicit long-range electrostatics. PET-MAD's energies favour large dipoles more than r²SCAN's do, so it probably exaggerates differences between layers. The slab's free faces can set its gap. The melt's height is fixed by an assumed volume for each oxide, which the added thickness mostly repeats.", "note": "This is one small glass. Its step scatters from glass to glass by 0.6 to 1.2 V, depending on the layer, so only the mean of many is a prediction. A state's shares are as the DFT code divides it among the atoms, and another division would give other shares.", "zero_of_the_shifts": "The blank only adds HfO₂ to HfO₂, which should shift nothing, yet its vacuum step lies 0.26 ± 0.05 V from that of the stack with no layer, for an unknown cause. So the zero of these shifts is unsure by about that much, and those from the blank were mostly more negative than the measured ones.", "threshold_shift_of_all_cells_V": {"mean": -1.198, "standard_error": 0.087, "cells": 123, "mean_from_the_stack_with_no_layer": -0.944}, "r2SCAN": {"vacuum_step_hafnia_less_silica_eV": -0.661, "slab_gap_eV": 3.664, "highest_filled_state_shares": {"O": 0.62, "Si": 0.01, "Hf": 0.03, "Tl": 0.33, "Ba": 0.01}, "lowest_empty_state_shares": {"O": 0.34, "Si": 0.01, "Hf": 0.04, "Tl": 0.52, "Ba": 0.1}, "threshold_shift_V": -0.767, "largest_force_left_eV_per_angstrom": 0.094, "dopants": {"Ba": {"effective_coordination_number": 4.21, "oxygen_bond_angstrom": 2.628, "share_of_its_oxygens_on_Si": 0.47, "share_of_its_oxygens_on_Hf": 0.53}, "Tl": {"effective_coordination_number": 2.67, "oxygen_bond_angstrom": 2.497, "share_of_its_oxygens_on_Si": 0.1, "share_of_its_oxygens_on_Hf": 0.9}}, "Si_O_Si_bridges": 46, "oxygens_on_one_Si": 4, "O_O_bonds": 0}, "structure_from_the_learned_potentials": {"cell_angstrom": [10.5, 10.5, 29.0], "elements": "O Si Si Si O O O Si O O O Si Si O Si O Si Si Si O Si O O Si O O O Si Si O O O O O Si O O Si O O Si O O O O Si O O Si O O O O Si O Si O O O Si Si O O Si O O O O O O O O O O O O O O O Hf O O O Hf O O O Hf O O Hf O Hf O O O O Hf O O O Hf O O Hf O O Hf Hf Hf O O O Hf O Hf O O O O O Hf Hf Hf Hf O O O Hf Hf O O Hf O O O Hf Hf Hf O Hf O O O Tl Ba Tl O Ba Tl O Ba Ba O O Tl O O", "tags": "00111100000110111001000110100110001110100111110011010100111110001101111012212111111212121221211121122221122121122121221212122111122212221121222111111111111111", "positions_angstrom": [[3.377, 3.662, 5.695], [4.443, 4.417, 6.679], [7.064, 6.433, 8.864], [2.154, 3.357, 12.966], [7.576, 6.494, 12.098], [1.999, 7.711, 11.569], [4.053, 10.207, 8.144], [3.452, 9.07, 7.141], [10.32, 10.194, 5.509], [0.429, 7.787, 6.792], [9.6, 4.135, 7.007], [3.379, 8.534, 11.928], [4.723, 10.137, 9.678], [0.727, 4.237, 5.052], [4.635, 2.026, 11.658], [4.244, 0.864, 10.621], [0.612, 8.288, 10.986], [1.226, 7.245, 8.14], [0.24, 4.218, 8.125], [2.759, 4.896, 12.702], [5.361, 7.169, 6.624], [0.87, 9.965, 7.964], [9.397, 2.346, 5.018], [8.348, 7.64, 11.198], [0.734, 1.358, 9.782], [4.699, 8.564, 6.237], [3.39, 2.349, 12.661], [9.644, 3.925, 5.42], [10.428, 0.563, 8.639], [0.334, 9.771, 11.394], [9.025, 10.423, 9.215], [4.219, 6.012, 6.556], [7.773, 5.666, 7.651], [6.551, 6.678, 5.632], [0.944, 2.824, 10.372], [4.922, 3.262, 10.628], [10.335, 3.757, 9.617], [0.819, 9.331, 6.464], [1.575, 3.377, 14.44], [2.749, 7.837, 7.979], [1.814, 3.294, 5.898], [8.131, 7.36, 9.628], [0.863, 2.973, 11.991], [3.185, 9.722, 12.94], [5.399, 5.06, 12.448], [3.978, 5.732, 11.979], [6.019, 4.172, 6.286], [0.948, 5.666, 8.237], [7.827, 10.429, 10.308], [6.363, 10.247, 9.597], [9.992, 1.498, 7.386], [9.88, 7.361, 11.665], [1.41, 1.772, 5.488], [3.82, 4.064, 9.752], [2.364, 9.515, 6.013], [7.235, 5.285, 6.142], [4.176, 7.218, 12.56], [2.417, 3.358, 10.05], [0.535, 7.864, 9.443], [7.579, 2.211, 12.443], [6.78, 5.116, 11.596], [4.112, 3.984, 8.204], [5.928, 7.349, 8.151], [10.37, 1.303, 5.804], [6.558, 5.369, 9.999], [8.511, 1.953, 13.702], [1.483, 3.366, 7.496], [7.936, 9.189, 11.416], [4.195, 8.846, 10.518], [7.676, 3.838, 12.011], [3.777, 5.572, 10.376], [8.346, 4.826, 5.025], [0.312, 1.719, 18.136], [3.381, 5.391, 22.164], [10.38, 0.14, 22.161], [8.657, 1.926, 20.238], [6.88, 7.918, 21.974], [6.864, 6.834, 18.29], [10.187, 4.406, 18.654], [3.372, 8.13, 19.837], [5.105, 9.299, 20.225], [1.659, 1.448, 20.309], [5.49, 5.164, 16.677], [10.381, 3.917, 23.55], [10.325, 7.214, 18.181], [8.629, 2.623, 23.922], [5.105, 3.968, 19.979], [1.631, 1.254, 22.444], [6.482, 9.414, 18.1], [5.13, 7.876, 23.93], [3.381, 3.916, 23.547], [3.449, 9.484, 18.276], [5.132, 1.253, 22.444], [0.94, 9.789, 16.901], [1.608, 6.764, 20.294], [6.429, 1.667, 18.131], [3.379, 2.664, 21.961], [1.76, 0.251, 18.446], [3.293, 4.282, 18.219], [1.634, 5.063, 23.981], [3.381, 0.138, 22.158], [8.631, 6.509, 22.461], [1.63, 2.623, 23.915], [5.142, 6.788, 20.287], [1.668, 5.474, 18.654], [8.631, 10.32, 23.978], [10.382, 5.393, 22.169], [6.859, 8.234, 19.777], [10.38, 9.173, 23.557], [0.911, 7.851, 16.328], [1.674, 3.989, 20.112], [5.131, 2.622, 23.916], [10.373, 2.668, 21.963], [8.653, 5.74, 18.26], [5.131, 5.062, 23.98], [10.236, 8.186, 19.942], [10.372, 7.92, 21.975], [8.628, 7.877, 23.936], [3.398, 6.741, 18.373], [6.879, 2.666, 21.962], [8.662, 6.732, 20.279], [8.63, 1.256, 22.447], [6.802, 2.711, 19.803], [5.133, 6.505, 22.458], [6.882, 3.915, 23.549], [8.649, 9.315, 19.7], [5.092, 1.464, 20.337], [1.452, 9.283, 19.816], [5.06, 0.17, 18.71], [3.381, 9.171, 23.553], [6.883, 5.391, 22.166], [1.632, 10.318, 23.975], [0.027, 2.736, 19.838], [5.13, 10.318, 23.976], [1.628, 7.877, 23.928], [8.633, 5.064, 23.982], [5.126, 5.47, 18.611], [3.372, 2.881, 19.788], [6.881, 9.171, 23.556], [7.357, 4.309, 18.794], [1.631, 6.506, 22.458], [6.882, 0.138, 22.161], [3.378, 7.916, 21.973], [10.207, 8.009, 14.821], [8.432, 0.042, 17.376], [10.22, 3.214, 16.201], [6.749, 7.079, 15.804], [1.219, 5.713, 16.647], [0.075, 10.451, 13.654], [6.21, 2.92, 15.976], [2.626, 7.845, 15.443], [9.784, 5.816, 13.846], [3.371, 5.466, 15.397], [5.957, 1.871, 12.59], [8.68, 5.415, 16.298], [4.033, 9.701, 15.155], [7.996, 1.314, 11.132], [3.397, 1.508, 18.266]]}, "structure_after_r2SCAN": {"cell_angstrom": [10.5, 10.5, 29.0], "elements": "O Si Si Si O O O Si O O O Si Si O Si O Si Si Si O Si O O Si O O O Si Si O O O O O Si O O Si O O Si O O O O Si O O Si O O O O Si O Si O O O Si Si O O Si O O O O O O O O O O O O O O O Hf O O O Hf O O O Hf O O Hf O Hf O O O O Hf O O O Hf O O Hf O O Hf Hf Hf O O O Hf O Hf O O O O O Hf Hf Hf Hf O O O Hf Hf O O Hf O O O Hf Hf Hf O Hf O O O Tl Ba Tl O Ba Tl O Ba Ba O O Tl O O", "tags": "00111100000110111001000110100110001110100111110011010100111110001101111012212111111212121221211121122221122121122121221212122111122212221121222111111111111111", "positions_angstrom": [[3.377, 3.662, 5.695], [4.443, 4.417, 6.679], [7.069, 6.441, 8.861], [2.198, 3.351, 12.948], [7.56, 6.529, 12.085], [1.978, 7.713, 11.555], [4.053, 10.207, 8.144], [3.452, 9.07, 7.141], [10.32, 10.194, 5.509], [0.429, 7.787, 6.792], [9.6, 4.135, 7.007], [3.347, 8.55, 11.916], [4.73, 10.144, 9.672], [0.727, 4.237, 5.052], [4.694, 2.042, 11.649], [4.289, 0.88, 10.618], [0.596, 8.305, 10.972], [1.226, 7.245, 8.14], [0.24, 4.218, 8.125], [2.763, 4.9, 12.681], [5.361, 7.169, 6.624], [0.87, 9.965, 7.964], [9.397, 2.346, 5.018], [8.333, 7.675, 11.185], [0.746, 1.366, 9.764], [4.699, 8.564, 6.237], [3.441, 2.36, 12.641], [9.644, 3.925, 5.42], [10.428, 0.563, 8.639], [0.335, 9.794, 11.356], [9.024, 10.418, 9.19], [4.219, 6.012, 6.556], [7.773, 5.666, 7.651], [6.551, 6.678, 5.632], [0.967, 2.824, 10.363], [4.957, 3.278, 10.615], [10.351, 3.76, 9.622], [0.819, 9.331, 6.464], [1.649, 3.322, 14.429], [2.749, 7.837, 7.979], [1.814, 3.294, 5.898], [8.131, 7.378, 9.615], [0.907, 2.956, 11.984], [3.112, 9.739, 12.922], [5.402, 5.086, 12.444], [3.98, 5.754, 11.969], [6.019, 4.172, 6.286], [0.948, 5.666, 8.237], [7.823, 10.448, 10.279], [6.364, 10.234, 9.562], [9.992, 1.498, 7.386], [9.862, 7.387, 11.64], [1.41, 1.772, 5.488], [3.838, 4.07, 9.754], [2.364, 9.515, 6.013], [7.235, 5.285, 6.142], [4.16, 7.243, 12.542], [2.437, 3.355, 10.038], [0.525, 7.861, 9.434], [7.634, 2.233, 12.396], [6.782, 5.142, 11.588], [4.112, 3.984, 8.204], [5.928, 7.349, 8.151], [10.37, 1.303, 5.804], [6.555, 5.386, 9.993], [8.62, 1.976, 13.607], [1.483, 3.366, 7.496], [7.913, 9.218, 11.394], [4.177, 8.868, 10.516], [7.686, 3.868, 11.986], [3.78, 5.581, 10.367], [8.346, 4.826, 5.025], [0.345, 1.829, 18.034], [3.422, 5.542, 22.064], [10.421, 0.291, 22.061], [8.692, 2.067, 20.136], [6.92, 8.07, 21.874], [6.921, 6.983, 18.2], [10.196, 4.522, 18.593], [3.411, 8.272, 19.735], [5.152, 9.452, 20.125], [1.71, 1.582, 20.198], [5.538, 5.372, 16.586], [10.422, 4.068, 23.45], [10.378, 7.333, 18.07], [8.67, 2.775, 23.821], [5.142, 4.109, 19.893], [1.671, 1.405, 22.343], [6.519, 9.541, 17.99], [5.17, 8.027, 23.829], [3.422, 4.067, 23.446], [3.506, 9.609, 18.172], [5.173, 1.404, 22.344], [1.081, 9.912, 16.715], [1.635, 6.905, 20.197], [6.485, 1.803, 18.034], [3.42, 2.816, 21.86], [1.815, 0.38, 18.313], [3.342, 4.417, 18.126], [1.675, 5.215, 23.88], [3.421, 0.289, 22.058], [8.671, 6.66, 22.361], [1.67, 2.774, 23.814], [5.186, 6.936, 20.179], [1.694, 5.591, 18.578], [8.672, 10.471, 23.877], [10.422, 5.544, 22.068], [6.905, 8.386, 19.681], [10.42, 9.324, 23.456], [1.015, 7.939, 16.24], [1.711, 4.115, 20.008], [5.171, 2.773, 23.816], [10.414, 2.82, 21.862], [8.689, 5.868, 18.16], [5.172, 5.214, 23.879], [10.275, 8.307, 19.841], [10.412, 8.071, 21.875], [8.669, 8.028, 23.836], [3.418, 6.873, 18.288], [6.92, 2.818, 21.861], [8.712, 6.866, 20.176], [8.671, 1.408, 22.346], [6.838, 2.85, 19.706], [5.174, 6.656, 22.357], [6.923, 4.067, 23.449], [8.699, 9.447, 19.584], [5.133, 1.608, 20.232], [1.477, 9.418, 19.67], [5.106, 0.314, 18.599], [3.421, 9.323, 23.453], [6.923, 5.543, 22.066], [1.672, 10.47, 23.874], [0.064, 2.847, 19.741], [5.17, 10.47, 23.875], [1.669, 8.028, 23.828], [8.673, 5.216, 23.881], [5.172, 5.612, 18.538], [3.414, 3.011, 19.688], [6.922, 9.322, 23.455], [7.362, 4.446, 18.672], [1.672, 6.657, 22.358], [6.922, 0.29, 22.061], [3.419, 8.068, 21.872], [10.345, 8.083, 14.722], [8.44, 0.171, 17.248], [10.248, 3.286, 16.114], [6.745, 7.327, 15.748], [1.231, 5.774, 16.557], [0.362, 10.561, 13.645], [6.606, 3.308, 15.948], [2.733, 7.848, 15.364], [9.804, 5.894, 13.831], [3.394, 5.42, 15.373], [6.012, 1.888, 12.582], [8.687, 5.496, 16.209], [4.09, 9.729, 15.121], [7.982, 1.361, 11.049], [3.439, 1.641, 18.156]]}, "run_times": ["melt and quench of 2 cells with the learned potential PET-MAD, 64 runs (158 atoms): 1,939 to 5,186 s each on 4 vCPUs (AMD EPYC, Intel Xeon).", "r²SCAN relaxation, 123 runs (158 atoms): 122 to 1,612 s each on 16 vCPUs (AMD EPYC, Intel Xeon).", "HSE06 single point, 4 runs (158 atoms): 371 to 1,193 s each on 16 vCPUs (AMD EPYC, Intel Xeon)."]}